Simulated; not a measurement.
{"formula": "C16H16Cl2O2Sn", "space_group": "Cc", "property": "electric field gradients and quadrupole couplings", "method": {"name": "r²SCAN+rVV10", "program": "dft", "known_error": "In our tests on 74 crystals, 83 quadrupole couplings of various elements lay typically 10% from the measured ones, and within 25% four times in five, though small ones can be far off."}, "notes": ["The gradients are for atoms at rest. Vzz is the tensor's principal value of largest size. A coupling is the size of eQVzz/h, for the isotope's tabulated quadrupole moment Q (Stone, IAEA, INDC(NDS)-0833, 2021). A site's number counts its element's sites in the structure's order.", "Spin–orbit coupling is left out, which can move the gradients at and beside Sn. In our tests it moved some heavy elements' by next to nothing, and Bi's in Bi₂Se₃ by over half.", "Our tests had no ²H. Where water or a CH₃, NH₃ or NH₄ group turns, a measured coupling is an average, and can be far smaller.", "The remaining notes are on the crystal's structure and ground state.", "The gap in r²SCAN+rVV10 is typically 20 to 30% too narrow, by our tests."], "structure": {"cell": {"a": 12.336, "b": 11.811, "c": 11.208, "beta": 92.93}, "sites": [["Sn", "4a", -0.0011, 0.0446, -0.001], ["H", "4a", 0.0022, 0.4672, 0.7009], ["H", "4a", 0.1018, 0.1293, 0.6934], ["H", "4a", 0.1491, 0.1864, 0.4002], ["H", "4a", 0.1459, 0.266, 0.9851], ["H", "4a", 0.1463, 0.4373, 0.859], ["H", "4a", 0.1842, 0.4861, 0.5888], ["H", "4a", 0.2311, 0.0639, 0.9069], ["H", "4a", 0.2559, 0.3683, 0.538], ["H", "4a", 0.2827, 0.2108, 0.7389], ["H", "4a", 0.2927, 0.4282, 0.678], ["H", "4a", 0.3136, 0.4449, 0.9391], ["H", "4a", 0.3575, 0.3944, 0.0808], ["H", "4a", 0.3561, 0.1745, 0.1682], ["H", "4a", 0.3591, 0.3501, 0.2882], ["H", "4a", 0.4114, 0.019, 0.4537], ["H", "4a", 0.4376, 0.1575, 0.6181], ["C", "4a", 0.0029, 0.1948, 0.8944], ["C", "4a", 0.0026, 0.3909, 0.7545], ["C", "4a", 0.0258, 0.136, 0.2654], ["C", "4a", 0.0836, 0.2255, 0.3458], ["C", "4a", 0.0834, 0.2768, 0.9141], ["C", "4a", 0.0837, 0.3738, 0.8435], ["C", "4a", 0.1535, 0.0258, 0.5476], ["C", "4a", 0.1692, 0.1035, 0.6411], ["C", "4a", 0.2418, 0.0048, 0.9809], ["C", "4a", 0.2715, 0.1498, 0.6669], ["C", "4a", 0.2652, 0.4484, 0.5863], ["C", "4a", 0.3438, 0.0419, 0.5068], ["C", "4a", 0.3435, 0.4713, 0.0283], ["C", "4a", 0.3586, 0.1196, 0.5995], ["C", "4a", 0.4208, 0.189, 0.2359], ["C", "4a", 0.4221, 0.2872, 0.3046], ["O", "4a", 0.0131, 0.1596, 0.1566], ["O", "4a", 0.4962, 0.4532, 0.8136], ["Cl", "4a", 0.1406, 0.3365, 0.263], ["Cl", "4a", 0.4891, 0.2206, 0.9467]], "relaxed_in": "r²SCAN+rVV10", "starting_structure": "a measured one from the Crystallography Open Database"}, "values": {"sites": {"Sn": {"Vzz_1e21_V_per_m2": 50.9, "asymmetry": 0.12}, "H1": {"Vzz_1e21_V_per_m2": 2.89, "asymmetry": 0.05, "isotope": "2H", "quadrupole_coupling_size_MHz": 0.2, "highest_NQR_line_MHz": 0.153}, "H2": {"Vzz_1e21_V_per_m2": 2.81, "asymmetry": 0.07, "isotope": "2H", "quadrupole_coupling_size_MHz": 0.194, "highest_NQR_line_MHz": 0.149}, "H3": {"Vzz_1e21_V_per_m2": 2.6, "asymmetry": 0.02, "isotope": "2H", "quadrupole_coupling_size_MHz": 0.18, "highest_NQR_line_MHz": 0.136}, "H4": {"Vzz_1e21_V_per_m2": 2.85, "asymmetry": 0.07, "isotope": "2H", "quadrupole_coupling_size_MHz": 0.197, "highest_NQR_line_MHz": 0.151}, "H5": {"Vzz_1e21_V_per_m2": 2.9, "asymmetry": 0.06, "isotope": "2H", "quadrupole_coupling_size_MHz": 0.201, "highest_NQR_line_MHz": 0.153}, "H6": {"Vzz_1e21_V_per_m2": 2.78, "asymmetry": 0.02, "isotope": "2H", "quadrupole_coupling_size_MHz": 0.192, "highest_NQR_line_MHz": 0.145}, "H7": {"Vzz_1e21_V_per_m2": 2.83, "asymmetry": 0.07, "isotope": "2H", "quadrupole_coupling_size_MHz": 0.195, "highest_NQR_line_MHz": 0.15}, "H8": {"Vzz_1e21_V_per_m2": 2.79, "asymmetry": 0.03, "isotope": "2H", "quadrupole_coupling_size_MHz": 0.193, "highest_NQR_line_MHz": 0.146}, "H9": {"Vzz_1e21_V_per_m2": 2.88, "asymmetry": 0.05, "isotope": "2H", "quadrupole_coupling_size_MHz": 0.199, "highest_NQR_line_MHz": 0.152}, "H10": {"Vzz_1e21_V_per_m2": 2.81, "asymmetry": 0.02, "isotope": "2H", "quadrupole_coupling_size_MHz": 0.194, "highest_NQR_line_MHz": 0.146}, "H11": {"Vzz_1e21_V_per_m2": 2.82, "asymmetry": 0.04, "isotope": "2H", "quadrupole_coupling_size_MHz": 0.195, "highest_NQR_line_MHz": 0.148}, "H12": {"Vzz_1e21_V_per_m2": 2.83, "asymmetry": 0.04, "isotope": "2H", "quadrupole_coupling_size_MHz": 0.195, "highest_NQR_line_MHz": 0.149}, "H13": {"Vzz_1e21_V_per_m2": 2.86, "asymmetry": 0.05, "isotope": "2H", "quadrupole_coupling_size_MHz": 0.197, "highest_NQR_line_MHz": 0.151}, "H14": {"Vzz_1e21_V_per_m2": 2.88, "asymmetry": 0.08, "isotope": "2H", "quadrupole_coupling_size_MHz": 0.199, "highest_NQR_line_MHz": 0.153}, "H15": {"Vzz_1e21_V_per_m2": 2.86, "asymmetry": 0.06, "isotope": "2H", "quadrupole_coupling_size_MHz": 0.198, "highest_NQR_line_MHz": 0.151}, "H16": {"Vzz_1e21_V_per_m2": 2.82, "asymmetry": 0.06, "isotope": "2H", "quadrupole_coupling_size_MHz": 0.195, "highest_NQR_line_MHz": 0.149}, "C1": {"Vzz_1e21_V_per_m2": 2.83, "asymmetry": 0.16}, "C2": {"Vzz_1e21_V_per_m2": 3.19, "asymmetry": 0.08}, "C3": {"Vzz_1e21_V_per_m2": 3.46, "asymmetry": 0.15}, "C4": {"Vzz_1e21_V_per_m2": -4.42, "asymmetry": 0.67}, "C5": {"Vzz_1e21_V_per_m2": 2.99, "asymmetry": 0.11}, "C6": {"Vzz_1e21_V_per_m2": 2.97, "asymmetry": 0.17}, "C7": {"Vzz_1e21_V_per_m2": 2.65, "asymmetry": 0.26}, "C8": {"Vzz_1e21_V_per_m2": 3.14, "asymmetry": 0.05}, "C9": {"Vzz_1e21_V_per_m2": 2.98, "asymmetry": 0.1}, "C10": {"Vzz_1e21_V_per_m2": 3.04, "asymmetry": 0.19}, "C11": {"Vzz_1e21_V_per_m2": 0.84, "asymmetry": 0.06}, "C12": {"Vzz_1e21_V_per_m2": 3.2, "asymmetry": 0.07}, "C13": {"Vzz_1e21_V_per_m2": 0.74, "asymmetry": 0.56}, "C14": {"Vzz_1e21_V_per_m2": 3.39, "asymmetry": 0.01}, "C15": {"Vzz_1e21_V_per_m2": 2.97, "asymmetry": 0.2}, "C16": {"Vzz_1e21_V_per_m2": 3.04, "asymmetry": 0.08}, "O1": {"Vzz_1e21_V_per_m2": -12.1, "asymmetry": 0.72, "isotope": "17O", "quadrupole_coupling_size_MHz": 7.48, "highest_NQR_line_MHz": 2.07}, "O2": {"Vzz_1e21_V_per_m2": -11.9, "asymmetry": 0.73, "isotope": "17O", "quadrupole_coupling_size_MHz": 7.39, "highest_NQR_line_MHz": 2.04}, "Cl1": {"Vzz_1e21_V_per_m2": 37.5, "asymmetry": 0.06, "Vzz_axis": "towards a neighbouring C", "isotope": "35Cl", "quadrupole_coupling_size_MHz": 74.0, "highest_NQR_line_MHz": 37.0}, "Cl2": {"Vzz_1e21_V_per_m2": 38.3, "asymmetry": 0.05, "Vzz_axis": "towards a neighbouring C", "isotope": "35Cl", "quadrupole_coupling_size_MHz": 75.6, "highest_NQR_line_MHz": 37.8}}}, "ground_state": {"method": "r²SCAN+rVV10", "program": "dft", "energy_above_hull_meV_per_atom": 239, "magnetic_order": "none"}, "notes_on_the_results": {"notes": ["By Löwdin's projections, Cl1's p orbital along the axis of Vzz holds 1.25 electrons, and the two across it 1.95 each on average; Cl2's p orbital along the axis of Vzz holds 1.24 electrons, and the two across it 1.95 each on average. These counts move charge from anions to cations, so they compare only between sites with like neighbours, and to about 0.03 electron. In our tests such counts followed large changes of a gradient, but not always those of about 10%."]}, "run_times": {"this_property": ["r²SCAN+rVV10 single point with electric field gradients (74 atoms, 60 k-points): 39 s on 16 vCPUs (AMD EPYC).", "r²SCAN+rVV10 single point (74 atoms, 60 k-points): 74 s on 16 vCPUs (AMD EPYC).", "Together these used 30 vCPU-minutes."]}}